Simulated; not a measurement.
{"formula": "CuCd2GaTe4", "space_group": "I-42m", "property": "lattice thermal conductivity", "of": {"temperature_K": 300}, "method": {"name": "the phonons' Boltzmann equation with three-phonon, four-phonon and isotope scattering, and wave-like tunnelling between branches, on forces from r²SCAN+rVV10", "program": "The DFT code, phono3py 4.13 and FourPhonon 1.3, with our own scripts for the force constants", "known_error": "In our test of r²SCAN near 300 K on 44 crystals that are bonded in three dimensions, it lay typically 13% above single crystals' measured values and 50% above polycrystals', and one in ten was off by a factor of 2."}, "notes": ["The crystal is taken as perfectly ordered, and any mixing of its elements on one kind of site, as in a solid solution, would usually lower the conductivity, and greatly if their masses differ widely.", "The conductivity is a mean over directions, for the perfect lattice as it is at 0 K, whether or not that survives to this temperature.", "The force constants were fitted to the forces in 140 randomly displaced supercells, with Born charges found by perturbation theory with r²SCAN.", "The strongest bonds set the cubic forces' share, which says little of a loosely held atom.", "The carriers' medians are weighted by the heat that each mode carries, and that of the free path needn't be the product of the other two. These medians follow whichever modes still carry the heat, so more scattering can raise them.", "Branches are counted from the lowest at each wavevector.", "The phonons' mesh has 1,210 wavevectors, and a listed mode's share of the heat is that of all its equivalent wavevectors together. The modes nearest Γ also stand for the longer waves that the mesh misses, so their shares, and those of the lowest frequencies, depend on the mesh. The four-phonon rates are sampled at random, so the lifetime and share of a mode that is scattered mostly that way can be far off.", "Tunnelling between branches is in the conductivity, and is left out of the shares of the heat and of the medians.", "The grains' walls are taken to scatter every phonon. The values by axis within one grain have the bulk crystal's tunnelling.", "Wavevectors q are in the reciprocal axes of the conventional cell.", "The values leave out spin–orbit coupling.", "The remaining notes are on the crystal's structure and ground state.", "r²SCAN+rVV10 puts Cu's and Ag's filled d levels too high, so such a compound's gap is typically 0.6 to 1.1 eV too narrow, and can close.", "With spin–orbit coupling a gap in r²SCAN+rVV10 is usually too narrow, so it needn't be nearer the real one than the gap without."], "caution": "Some of these results are doubtful; see the notes after them.", "values": {"conductivity_W_per_m_K": 4.3, "conductivity_by_axis_W_per_m_K": {"a": 4.5, "b": 4.5, "c": 3.8}, "isotopically_pure_conductivity_W_per_m_K": 4.3, "conductivity_in_100_nm_grains_W_per_m_K": 2.3, "conductivity_by_axis_within_one_100_nm_grain_W_per_m_K": {"a": 2.5, "b": 2.5, "c": 1.9}, "frequency_below_which_heat_is_carried_in_100_nm_grains_cm-1": {"50%": 37, "90%": 94}, "percent_of_heat_by_the_lowest_three_branches_in_100_nm_grains": 58, "lattice_thermal_diffusivity_mm2_per_s": 3.3, "isochoric_heat_capacity_MJ_per_m3_K": 1.31, "heat_carriers": {"median_free_path_nm": 96, "median_speed_km_per_s": 1.7, "median_lifetime_ps": 55, "percent_of_heat_capacity_that_carries_half_the_heat": 0.98}, "frequency_below_which_heat_is_carried_cm-1": {"50%": 27, "90%": 72}, "percent_of_heat_by_frequency_cm-1": {"0 to 10": 8, "10 to 20": 23, "20 to 30": 23, "30 to 40": 20, "40 to 50": 6, "50 to 60": 6, "60 to 70": 3, "70 to 80": 3, "80 to 90": 2, "90 to 100": 1, "over 100": 5}, "percent_of_heat_by_branch": {"1": 27, "2": 26, "3": 22, "4": 2, "5": 2, "6": 3, "7 to 24": 18}, "modes_that_carry_the_most_heat": [{"branch": 3, "at": "q = (1/11, 0, 1/5)", "equivalent_wavevectors": 8, "frequency_cm-1": 26, "speed_km_per_s": 3.4, "lifetime_ps": 90, "percent_of_heat": 4.5}, {"branch": 3, "at": "q = (1/11, 0, 0)", "equivalent_wavevectors": 4, "frequency_cm-1": 16, "speed_km_per_s": 3.3, "lifetime_ps": 160, "percent_of_heat": 4.1}, {"branch": 3, "at": "q = (0, 0, 1/5)", "equivalent_wavevectors": 2, "frequency_cm-1": 18, "speed_km_per_s": 3.4, "lifetime_ps": 200, "percent_of_heat": 3.1}, {"branch": 2, "at": "q = (1/11, 0, 0)", "equivalent_wavevectors": 4, "frequency_cm-1": 10, "speed_km_per_s": 2.0, "lifetime_ps": 310, "percent_of_heat": 2.9}, {"branch": 1, "at": "q = (1/11, 0, 0)", "equivalent_wavevectors": 4, "frequency_cm-1": 9, "speed_km_per_s": 1.9, "lifetime_ps": 300, "percent_of_heat": 2.5}, {"branch": 3, "at": "q = (1/11, 1/11, 0)", "equivalent_wavevectors": 4, "frequency_cm-1": 24, "speed_km_per_s": 3.4, "lifetime_ps": 96, "percent_of_heat": 2.3}, {"branch": 3, "at": "q = (1/11, 1/11, 1/5)", "equivalent_wavevectors": 8, "frequency_cm-1": 33, "speed_km_per_s": 3.5, "lifetime_ps": 48, "percent_of_heat": 2.2}, {"branch": 2, "at": "q = (1/11, 0, 1/5)", "equivalent_wavevectors": 8, "frequency_cm-1": 15, "speed_km_per_s": 2.0, "lifetime_ps": 110, "percent_of_heat": 1.9}], "heat_capacity_weighted_anharmonic_linewidth_percent_of_frequency": 1.8, "cubic_forces_at_classical_thermal_displacements_percent_of_harmonic": 22, "four_phonon_percent_of_heat_carrying_phonons_scattering": 19, "tunnelling_percent_of_conductivity": 2}, "structure": {"cell": {"a": 6.217, "c": 12.656}, "sites": [["Cu", "2a", 0, 0, 0], ["Cd", "4d", 0, 0.5, 0.25], ["Ga", "2b", 0, 0, 0.5], ["Te", "8i", 0.246, 0.246, 0.1125]], "relaxed_in": "r²SCAN+rVV10", "starting_structure": "a calculated one from the Materials Project"}, "ground_state": {"method": "r²SCAN+rVV10", "program": "dft", "energy_above_hull_meV_per_atom": 24, "magnetic_order": "none"}, "notes_on_the_results": {"notes": ["The conductivity would be 25% higher without four-phonon scattering, and 1% lower in the relaxation-time approximation.", "Our own correction for the longest sound waves, which phono3py's mesh samples poorly, gives 12% of the conductivity.", "Tunnelling isn't calculated again for the mean values without four-phonon scattering, with one isotope of each element and in grains, but is held at 0.10 W/(m K).", "By the fitted force constants, the lowest optical mode at Γ is 42 cm⁻¹, moving the atoms mostly perpendicular to c, with 47% of its kinetic energy on Te, 31% on Cd and 16% on Cu; and the lowest mode of the waves that double the cell, at q = (1/2, 1/2, 0), is 29 cm⁻¹, moving the atoms mostly perpendicular to c, with 55% of its kinetic energy on Cd and 45% on Te. Under 40 cm⁻¹ the fit can be off by tens of cm⁻¹, and can hide a weak instability.", "A separate calculation of its harmonic spectrum, by frozen waves, found no imaginary mode at its own wavevectors."]}, "run_times": {"this_property": ["Drawing of randomly displaced supercells: 1 s on 4 vCPUs (Intel Xeon).", "r²SCAN+rVV10 single point, 111 runs: from 16 s (24 atoms, 12 k-points) to 2.7 min (32 atoms, 12 k-points) on 4 vCPUs, summing to 98 min.", "r²SCAN+rVV10 single point, 32 runs: from 7 s (24 atoms, 12 k-points) to 45 s (40 atoms, 12 k-points) on 16 vCPUs, summing to 7.6 min.", "r²SCAN+rVV10 single point (40 atoms, 16 k-points): 4 s on one H100 GPU.", "r²SCAN DFPT permittivity and Born charges with their ground state (8 atoms, 147 k-points, further k-points of its own for the field's response): 67 s on 16 vCPUs (AMD EPYC).", "phono3py and FourPhonon, phonon Boltzmann transport with three-phonon scattering and randomly sampled four-phonon processes, after a fit of force constants to given forces (8 atoms, 1,210 three-phonon q-points): 3.1 min on 16 vCPUs (AMD EPYC).", "Together these used 9.7 vCPU-hours and 4 s of an H100."]}}